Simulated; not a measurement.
{"formula": "Er2Cu(SO4)2(TeO3)2", "space_group": "P-1", "property": "relaxed structure and formation energy", "method": {"name": "r²SCAN", "program": "our DFT code", "known_error": "On compounds of trivalent lanthanides with 4f in the core in our tests, it missed measured volumes by 1.5% and five formation enthalpies by 0.1 eV per atom on average. Its competing phases and elements may have used any of our builds. Put on one zero, their energies agreed within 0.13 meV per atom in nine of ten, but about one magnetic run in fifty ended in another state."}, "notes": ["A learned potential took the relaxation's first steps, and DFT finished it. No distortion of lower symmetry was looked for, except any that an order of spins or orbitals brings, so the crystal may be unstable against one.", "The values with spin–orbit coupling rest on a further run, with no atom moved and the spins started along c. All the others leave it out.", "The hull is built from a list of measured and predicted phases of these elements, in the same method. Most of those were relaxed by a learned potential and then loosely by DFT, which in a few left the potential's cell as it was.", "A label such as O1 counts that element's sites, in the structure's order.", "Our list of phases has no other structure of this formula, so none was compared.", "Er is calculated as trivalent, with its 4f electrons held in the core, so their moment and levels are left out. Its PAW file is pslibrary's, regenerated with an added f projector that was set by agreement with VASP.", "Holding 4f in the core leaves false steps in formation energy from one lanthanide to the next. In our tests against measurement, and relative to La₂O₃, the sesquioxides in plain r²SCAN are bound too weakly by 0.4 eV for each Pr, 0.25 for Nd and 0.1 for Sm, and too strongly by up to 0.1 for Tb to Er and 0.2 for Tm. Gd's and Lu's, with 4f in the valence, are 0.15 and 0.2 too weak on that scale. The steps are smaller in alloys. The energy above the hull mostly cancels these steps. r²SCAN binds monovalent Cu in oxides too weakly against divalent Cu and the metal, by about 0.1 eV for each Cu atom in our test against measurement. So it makes Cu₂O unstable against CuO and Cu, though the real one is stable. A frozen 4f shell overstates the lanthanides' contraction. In our r²SCAN tests against measured cells, insulators' volumes were typically 2% too large with Pr or Nd and 1 to 2% too small with Dy to Tm, against 0.5% too large with Y, La or Lu.", "Its gap is called direct or indirect in the zone of the magnetic cell, which is twice as large as the crystal's primitive cell and folds its bands.", "Its values with spin–orbit coupling are our DFT code's without it, plus the changes that VASP finds in r²SCAN, since our DFT code can't add it with our PAW files that hold 4f electrons in the core.", "r²SCAN can choose the wrong magnetic order, or give one to a crystal that really has none."], "caution": "Some of these results are doubtful; see the notes after them.", "structure": {"cell": {"a": 5.139, "b": 7.79, "c": 8.068, "alpha": 62.44, "beta": 74.02, "gamma": 85.17}, "sites": [["Er", "2i", 0.0657, 0.2506, 0.5212], ["Cu", "1a", 0, 0, 0], ["Te", "2i", 0.4931, 0.726, 0.1545], ["S", "2i", 0.2581, 0.7466, 0.749], ["O", "2i", 0.1431, 0.7424, 0.9377], ["O", "2i", 0.1481, 0.5843, 0.7364], ["O", "2i", 0.176, 0.9226, 0.5923], ["O", "2i", 0.2517, 0.9275, 0.1588], ["O", "2i", 0.2507, 0.5581, 0.3902], ["O", "2i", 0.2709, 0.1874, 0.7534], ["O", "2i", 0.4446, 0.2603, 0.289]], "relaxed_in": "r²SCAN", "before_relaxation": {"source": "a measured one from the Crystallography Open Database", "space_group": "P-1", "cell": {"a": 5.166, "b": 7.809, "c": 8.09, "alpha": 62.57, "beta": 73.87, "gamma": 85.13}, "sites": [["Er", "2i", 0.0718, 0.2509, 0.5195], ["Cu", "1a", 0, 0, 0], ["Te", "2i", 0.4908, 0.7279, 0.1554], ["S", "2i", 0.2526, 0.7473, 0.7512], ["O", "2i", 0.1378, 0.7477, 0.937], ["O", "2i", 0.1388, 0.5856, 0.7414], ["O", "2i", 0.1785, 0.9229, 0.592], ["O", "2i", 0.2524, 0.9278, 0.1582], ["O", "2i", 0.2533, 0.5604, 0.3904], ["O", "2i", 0.2713, 0.1887, 0.7545], ["O", "2i", 0.4519, 0.2633, 0.2841]]}}, "values": {"formation_energy_eV_per_atom": -1.998, "energy_above_hull_meV_per_atom": 0, "band_gap_eV": 1.66, "gap_is_direct": true, "least_direct_gap_eV": 1.66, "density_g_per_cm3": 5.69, "volume_Å3_per_atom": 13.09, "magnetic_order_without_4f_moments": "antiferromagnetic", "kind_of_order_is_decided_in_this_method": true, "net_moment_without_4f_moments_μB_per_formula_unit": 0.0, "formation_energy_with_spin_orbit_eV_per_atom": -1.991, "band_gap_with_spin_orbit_eV": 1.65, "dimensions_of_bonding": 3, "is_polar": false, "nearest_neighbours_Å": {"S–O": 1.46, "Te–O": 1.88, "Cu–O": 1.94, "Er–O": 2.24}, "neighbours": {"Er": "8 O at 2.24 to 2.50 Å", "Cu": "6 O (2 at 1.94, 2 at 2.04 and 2 at 2.30 Å) [CuO₆ octahedron, uneven bonds, angles 85 to 95°]", "Te": "3 O (1 at 1.88, 1 at 1.89 and 1 at 1.92 Å) [TeO₃ trigonal pyramid]", "S": "4 O at 1.46 to 1.50 Å", "O1": "1 S at 1.46 Å and 1 Cu at 2.30 Å (S–O–Cu 128°)", "O2 and O7": "1 S at 1.47 to 1.48 Å and 1 Er at 2.28 to 2.39 Å", "O3": "1 S at 1.50 Å and 2 Er at 2.40 and 2.50 Å", "O4 and O6": "1 Te at 1.89 to 1.92 Å, 1 Cu at 1.94 to 2.04 Å and 1 Er at 2.24 to 2.45 Å", "O5": "1 Te at 1.88 Å and 2 Er at 2.29 and 2.31 Å"}, "shortest_distances_of_other_pairs_Å": {"Er–Cu": 3.36, "Er–Er": 3.76}, "lowest_mixture_of_other_formulas": [{"formula": "Er4(Te4O10)(SO4)4", "space_group": "P-1", "share_of_atoms": 0.905, "formation_energy_eV_per_atom": -2.121}, {"formula": "CuO", "space_group": "C2/c", "share_of_atoms": 0.095, "formation_energy_eV_per_atom": -0.771, "structure_is_from": "the Materials Project"}], "energy_above_that_mixture_meV_per_atom": -6}, "measured": ["Measured at 298 K: a = 5.166 Å, b = 7.809 Å, c = 8.090 Å, α = 62.57°, β = 73.87° and γ = 85.13° (Lin et al., Chemistry of Materials, 2014; COD 4001916). The relaxed volume is 1.1% smaller. In the measured cell, the relaxed fractional coordinates put every atom within 0.06 Å of its measured place.", "Measured: volume 13.23 Å³/atom (298 K, diffraction)."], "notes_on_the_results": {"notes": ["Through its 8 O, Er shares edges with 2 Er, 1 Cu, 1 Te and 1 S, and corners with 2 Te and 2 S. Through its 6 O, Cu shares edges with 2 Er, and corners with 4 Te and 2 S. Through its 3 O, Te shares an edge with 1 Er, and corners with 2 Er and 2 Cu. Through its 4 O, S shares an edge with 1 Er, and corners with 2 Er and 1 Cu.", "The formation energy is relative to hcp Er (taken without spin, though weak 5d moments would lower that metal by about 20 meV per atom in r²SCAN with 4f frozen), fcc Cu, trigonal Te, orthorhombic S₈ and O₂ molecules.", "The relaxed crystal is itself among the listed phases, one from the Materials Project, and the Materials Project or the COD lists a sample in its space group.", "In VASP's r²SCAN, the gap with spin–orbit coupling is 1.64 eV, against 1.65 eV without it.", "Without a U, the gap in r²SCAN of a compound with moments on an open d shell can be several times too narrow."]}, "run_times": {"relaxation_and_ground_state": ["The learned potential PET-OMat, first guess at the structure, which DFT may not use (21 atoms): 16 s on 4 vCPUs (AMD EPYC).", "Our DFT code, r²SCAN single point, 17 runs (spin-polarised): from 8 s (21 atoms, 45 k-points, light settings) to 67 s (42 atoms, 96 k-points) on 16 vCPUs (AMD EPYC), summing to 5.5 min.", "Our DFT code, r²SCAN single point (21 atoms, 45 k-points, light settings): 20 s on 4 vCPUs (AMD EPYC).", "Our DFT code, r²SCAN relaxation (21 atoms, 45 k-points, spin-polarised, 6 steps): 22 s on 16 vCPUs (AMD EPYC).", "Our DFT code, r²SCAN single point with band energies, 2 runs (42 atoms, 96 k-points, spin-polarised): 90 s (bands at 45 k-points) and 2.1 min (bands at 97 k-points) on 16 vCPUs (AMD EPYC)."]}}